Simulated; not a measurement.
{"formula": "SrPd3Ga4", "space_group": "P4/mmm", "property": "plasma frequency and Fermi velocity", "method": {"name": "r²SCAN", "program": "The DFT code and BoltzTraP2 26.3.1", "known_error": "In our tests on 28 metals, its plasma frequencies missed the measured ones by 13% in the median and were mostly too high, most of all in the magnets Fe and FeSn, at 1.7 and 2.6 times the measured."}, "notes": ["BoltzTraP2 interpolated the bands from 816 irreducible k-points. The sums over the Fermi surface are at 300 K, without spin–orbit coupling. The plasma frequency is Drude's, unscreened. All electrons are taken to have one mean free path λ, which isn't calculated. Correlations that make electrons heavier are left out."], "values": {"plasma_frequency_eV": 5.91, "rms_fermi_velocity_1e5_m_per_s": 7.99, "resistivity_times_mean_free_path_1e-16_ohm_m2": 11.8, "lowest_plasma_frequency_eV": 3.93, "highest_plasma_frequency_eV": 6.69, "resistivity_times_mean_free_path_along_best_axis_1e-16_ohm_m2": 9.26, "resistivity_times_mean_free_path_along_worst_axis_1e-16_ohm_m2": 25.6}, "structure": {"cell": {"a": 4.332, "c": 8.168}, "sites": [["Sr", "1a", 0, 0, 0], ["Pd", "1b", 0, 0, 0.5], ["Pd", "2h", 0.5, 0.5, 0.1697], ["Ga", "4i", 0, 0.5, 0.3285]], "relaxed_in": "r²SCAN", "starting_structure": "a calculated one from the Alexandria database"}, "ground_state": {"method": "r²SCAN", "program": "dft", "energy_above_hull_meV_per_atom": 99, "magnetic_order": "none"}, "notes_on_the_results": {"notes": ["The plasma frequency is 6.69 eV in the ab plane and 3.93 along c, with a root mean square of 5.91. On their own k-mesh, these sums have 0.40 states per eV and atom at the Fermi level.", "The resistivity times λ is 9.26 × 10⁻¹⁶ Ω m² in the ab plane and 25.6 along c, with a harmonic mean of 11.8."]}, "run_times": {"this_property": ["r²SCAN single point with band energies, 2 runs (8 atoms, 294 k-points): 11 s (bands at 60 k-points) and 12 s (bands at 140 k-points) on 4 vCPUs (AMD EPYC).", "r²SCAN single point with band energies, 5 runs (8 atoms, 294 k-points): from 10 s (bands at 320 k-points) to 15 s (bands at 324 k-points) on 16 vCPUs (AMD EPYC), summing to 60 s.", "BoltzTraP2, band interpolation and Boltzmann transport, 4 runs (8 atoms, 7 bands): from 11 s (60 irreducible k-points) to 19 s (816 irreducible k-points) on 4 vCPUs (AMD EPYC), summing to 58 s.", "Together these used 21 vCPU-minutes."]}}